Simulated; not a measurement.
{"formula": "Sr2SmSbO6", "space_group": "P2_1/c", "property": "relaxed structure and formation energy", "method": {"name": "r²SCAN", "program": "our DFT code", "known_error": "On compounds of trivalent lanthanides with 4f in the core in our tests, it missed measured volumes by 1.5% and five formation enthalpies by 0.1 eV per atom on average. Its competing phases and elements may have used any of our builds. Put on one zero, their energies agreed within 0.13 meV per atom in nine of ten, but about one magnetic run in fifty ended in another state."}, "notes": ["A learned potential took the relaxation's first steps, and DFT finished it. No distortion of lower symmetry was looked for, except any that an order of spins or orbitals brings, so the crystal may be unstable against one.", "The values with spin–orbit coupling rest on a further run, with no atom moved. All the others leave it out.", "The hull is built from a list of measured and predicted phases of these elements, in the same method. Most of those were relaxed by a learned potential and then loosely by DFT, which in a few left the potential's cell as it was.", "A label such as O1 counts that element's sites, in the structure's order.", "Sm is calculated as trivalent, with its 4f electrons held in the core, so their moment and levels are left out. Its PAW file is pslibrary's, regenerated with an added f projector that was set by agreement with VASP.", "Holding 4f in the core leaves false steps in formation energy from one lanthanide to the next. In our tests against measurement, and relative to La₂O₃, the sesquioxides in plain r²SCAN are bound too weakly by 0.4 eV for each Pr, 0.25 for Nd and 0.1 for Sm, and too strongly by up to 0.1 for Tb to Er and 0.2 for Tm. Gd's and Lu's, with 4f in the valence, are 0.15 and 0.2 too weak on that scale. The steps are smaller in alloys. The energy above the hull mostly cancels these steps. A frozen 4f shell overstates the lanthanides' contraction. In our r²SCAN tests against measured cells, insulators' volumes were typically 2% too large with Pr or Nd and 1 to 2% too small with Dy to Tm, against 0.5% too large with Y, La or Lu. Sm's empty 4f level may really lie below the conduction band, and narrow the gap.", "The gap in r²SCAN is usually too narrow, unless a real 4f level lies inside it.", "Its values with spin–orbit coupling are our DFT code's without it, plus the changes that VASP finds in r²SCAN, since our DFT code can't add it with our PAW files that hold 4f electrons in the core."], "caution": "Some of these results are doubtful; see the notes after them.", "structure": {"cell": {"a": 5.859, "b": 5.948, "c": 10.159, "beta": 124.89}, "sites": [["Sr", "4e", 0.2602, 0.0388, 0.7503], ["Sm", "2a", 0, 0, 0], ["Sb", "2d", 0.5, 0, 0.5], ["O", "4e", 0.1845, 0.0268, 0.2691], ["O", "4e", 0.2714, 0.6933, 0.0429], ["O", "4e", 0.3582, 0.2276, 0.0473]], "relaxed_in": "r²SCAN", "before_relaxation": {"source": "a calculated one from the Materials Project", "space_group": "P2_1/c", "cell": {"a": 5.89, "b": 6.006, "c": 10.232, "beta": 124.83}, "sites": [["Sr", "4e", 0.2614, 0.0426, 0.7505], ["Sm", "2a", 0, 0, 0], ["Sb", "2d", 0.5, 0, 0.5], ["O", "4e", 0.1797, 0.0288, 0.268], ["O", "4e", 0.2704, 0.6925, 0.0452], ["O", "4e", 0.3612, 0.2242, 0.0488]]}}, "values": {"formation_energy_eV_per_atom": -2.888, "energy_above_hull_meV_per_atom": 0, "band_gap_eV": 4.64, "gap_is_direct": false, "least_direct_gap_eV": 4.74, "density_g_per_cm3": 6.21, "volume_Å3_per_atom": 14.52, "magnetic_order_without_4f_moments": "none", "formation_energy_with_spin_orbit_eV_per_atom": -2.881, "band_gap_with_spin_orbit_eV": 4.63, "least_direct_gap_with_spin_orbit_eV": 4.74, "dimensions_of_bonding": 3, "is_polar": false, "nearest_neighbours_Å": {"Sb–O": 1.99, "Sm–O": 2.29, "Sr–O": 2.53}, "neighbours": {"Sr": "8 O at 2.53 to 2.97 Å [2 more O at 3.39 to 3.41 Å]", "Sm": "6 O (2 at 2.29, 2 at 2.30 and 2 at 2.31 Å) [SmO₆ octahedron]", "Sb": "6 O (2 at 1.99 and 4 at 2.00 Å) [SbO₆ octahedron]", "O1": "1 Sb at 2.00 Å, 1 Sm at 2.30 Å and 2 Sr at 2.53 and 2.65 Å", "O2": "1 Sb at 1.99 Å, 1 Sm at 2.29 Å and 3 Sr (1 at 2.55, 1 at 2.81 and 1 at 2.97 Å)", "O3": "1 Sb at 2.00 Å, 1 Sm at 2.31 Å and 3 Sr (1 at 2.55, 1 at 2.80 and 1 at 2.95 Å)"}, "shortest_distances_of_other_pairs_Å": {"Sr–Sb": 3.44, "Sr–Sm": 3.45}, "lowest_mixture_of_other_formulas": [{"formula": "Sr6Sb2O11", "space_group": "P1", "share_of_atoms": 0.633, "formation_energy_eV_per_atom": -2.655, "structure_is_by_analogy": true}, {"formula": "Sm3SbO7", "space_group": "Cmcm", "share_of_atoms": 0.367, "formation_energy_eV_per_atom": -3.175, "structure_is_from": "the Materials Project"}], "energy_above_that_mixture_meV_per_atom": -42}, "measured": ["Measured on Sr2SmSbO6 (tetragonal): density 6.26 g/cm³."], "notes_on_the_results": {"notes": ["Through its 8 O, Sr shares faces with 1 Sm and 1 Sb, edges with 4 Sr, 2 Sm and 2 Sb, and corners with 6 Sr, 1 Sm and 1 Sb. Through its 6 O, Sm shares faces with 2 Sr, edges with 4 Sr, and corners with 2 Sr and 6 Sb. Through its 6 O, Sb shares faces with 2 Sr, edges with 4 Sr, and corners with 2 Sr and 6 Sm.", "The formation energy is relative to fcc Sr (ferromagnetic in r²SCAN, unlike the real metal; the moments lower that metal by about 8 meV per Sr atom), rhombohedral Sm, rhombohedral Sb and O₂ molecules.", "Learned potentials relaxed some other structures of this formula and put them higher, and DFT didn't calculate them, so one may still be lower. The nearest are in space groups Pn-3 and Fm-3m, and are estimated to lie about 30 and 80 meV per atom higher.", "The relaxed crystal is itself among the listed phases, one from the Materials Project, and the Materials Project or the COD lists a sample in its space group.", "No moments survive from a start with parallel spins.", "The band gap is indirect, from the zone-boundary point k = (0, 0.5, 0.5) to Γ. The least direct gap lies at Γ. Here k is in the reciprocal axes of the conventional cell.", "In VASP's r²SCAN, the gap with spin–orbit coupling is 4.63 eV, against 4.64 eV without it."]}, "run_times": {"relaxation_and_ground_state": ["The learned potential PET-OMat, first guess at the structure, which DFT may not use (20 atoms): 7 s on 4 vCPUs (AMD EPYC).", "Our DFT code, r²SCAN single point (20 atoms, 36 k-points, spin-polarised): 20 s on 4 vCPUs (AMD EPYC).", "Our DFT code, r²SCAN single point (20 atoms, 140 k-points): 12 s on 16 vCPUs (AMD EPYC).", "Our DFT code, r²SCAN relaxation (20 atoms, 36 k-points, 5 steps): 12 s on 16 vCPUs (AMD EPYC).", "Our DFT code, r²SCAN single point with band energies (20 atoms, 36 k-points, bands at 96 k-points): 12 s on 16 vCPUs (AMD EPYC).", "Our DFT code, r²SCAN single point with band energies (20 atoms, 36 k-points, bands at 19 k-points): 16 s on 4 vCPUs (AMD EPYC)."]}}